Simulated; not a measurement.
{"formula": "Ca2AlVO5", "space_group": "Cm", "property": "effective masses", "method": {"name": "r²SCAN+U without spin–orbit coupling or phonons, as the bare bands' conductivity masses, averaged over each edge's carriers at 300 K", "program": "The DFT code and BoltzTraP2 26.3.1"}, "notes": ["A carrier's mass is the harmonic mean over directions.", "The distance to the next band is the least at one k-point, among the states within 0.1 eV of the edge.", "The moments are held in their order, which a real crystal may have lost at 300 K. Another order, even of nearly the same energy, can halve or double a heavy mass.", "Values are capped at 50 mₑ. A heavier mass is only rough, and the interpolation's noise can make it far too light.", "These masses can depend strongly on the U, and with the same U two codes differed by a quarter in one of our tests. Real carriers in such a crystal may hop as small polarons, which are left out.", "The remaining notes are on the crystal's structure and ground state.", "In our tests on oxides, the gap in r²SCAN with a U missed measured ones by 0.5 eV on average, and was about as often too wide as too narrow.", "r²SCAN+U can choose the wrong magnetic order, or give one to a crystal that really has none.", "With a U, an order of the d orbitals can distort a crystal far more than it really does."], "caution": "Some of these results are doubtful; see the notes after them.", "values": {"electron_mass_mₑ": 3.7, "electron_masses_by_direction_mₑ": {"at 3° from c": 2.3, "at 3° from the normal to the bc plane": 2.7, "along b": "over 50"}, "electron_density_of_states_mass_mₑ": 8.7, "effective_density_of_conduction_states_at_300_K_per_cm3": 6.5e+20, "distance_to_the_next_conduction_band_of_its_spin_eV": 0.04, "hole_mass_mₑ": 4.4, "hole_masses_by_direction_mₑ": {"at 4° from the normal to the ab plane": 2.3, "at 4° from a": 4.0, "along b": "over 50"}, "hole_density_of_states_mass_mₑ": 8.2, "effective_density_of_valence_states_at_300_K_per_cm3": 5.9e+20, "distance_to_the_next_valence_band_of_its_spin_eV": 0.12}, "structure": {"cell": {"a": 7.719, "b": 14.328, "c": 5.347, "beta": 133.24}, "sites": [["Ca", "4b", 0, 0.1401, 0], ["Ca", "4b", 0.0642, 0.3597, 0.0596], ["Al", "2a", 0.1082, 0, 0.5714], ["Al", "2a", 0.4564, 0, 0.418], ["V", "4b", 0.0321, 0.25, 0.5405], ["O", "2a", 0.1805, 0, 0.3136], ["O", "2a", 0.3828, 0, 0.0157], ["O", "4b", 0.1033, 0.3961, 0.6323], ["O", "4b", 0.2798, 0.2351, 0.536], ["O", "4b", 0.2844, 0.2343, 0.0403], ["O", "4b", 0.4603, 0.3959, 0.4878]], "relaxed_in": "r²SCAN+U (U = 1 eV on V)", "starting_structure": "a calculated one from the Materials Project"}, "ground_state": {"method": "r²SCAN+U", "program": "dft", "energy_above_hull_meV_per_atom": 0, "magnetic_order": "antiferromagnetic"}, "notes_on_the_results": {"notes": ["Electrons: 2.32 mₑ at 3° from c, 2.66 at 3° from the normal to the bc plane and over 2300 along b, with a harmonic mean of 3.71. Their density-of-states mass, with all bands and valleys, is 8.75 mₑ. At the edge's own wavevector, the next band of its spin lies 0.39 eV higher. Among the states within 0.1 eV of the edge, that vertical distance falls to about 0.04 eV.", "Holes: 2.32 mₑ at 4° from the normal to the ab plane, 3.97 at 4° from a and 1400 along b, with a harmonic mean of 4.39. Their density-of-states mass, with all bands and valleys, is 8.21 mₑ. At the edge's own wavevector, the next band of its spin lies 0.27 eV lower. Among the states within 0.1 eV of the edge, that vertical distance falls to about 0.12 eV.", "The gap of these bands, 1.24 eV, is well under HSE06's, 2.64, but HSE06 can overstate the gaps of such compounds, so either may be the nearer.", "The magnetic cell is twice as large as the crystal's primitive cell. That folds the bands, so the next band can be the same one, brought from another wavevector.", "The remaining notes are on the crystal's structure and ground state.", "The crystal's relaxation began in space group Ima2 with 18 atoms in the primitive cell, and didn't keep that symmetry."], "on_the_method": {"known_error": "We have no test on magnets or on bands as narrow as its electrons' and holes', whose masses depend strongly on the functional and the U, and whose real carriers often hop as small polarons."}}, "run_times": {"this_property": ["r²SCAN+U single point with band energies, 7 runs (36 atoms, 128 k-points, spin-polarised): from 46 s (bands at 2 k-points) to 6.0 min (bands at 320 k-points) on 16 vCPUs (AMD EPYC), summing to 29 min.", "BoltzTraP2, band interpolation and Boltzmann transport (36 atoms, 12 bands, 823 irreducible k-points): 25 s on 4 vCPUs (Intel Xeon).", "Together these used 7.7 vCPU-hours."]}}